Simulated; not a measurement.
{"formula": "C12H14CuO7P2", "space_group": "C2/c", "property": "orbital make-up of the electronic states", "method": {"name": "r²SCAN+rVV10, with Löwdin's projections of the states", "program": "our DFT code", "known_error": "In our tests on 61 crystals, our DFT code and VASP agreed within 0.05 eV on a centre and 1 point on a share nine times in ten, but another choice of orbitals often changes a share by 10 to 60% of itself, and typically moves a centre by 0.1 eV, or by 0.3 for an early metal's d and 0.7 for a metal's p."}, "notes": ["Our DFT code projects the states on free atoms' orbitals, made orthogonal by Löwdin's method, and our own script averages over energy, so counts and shares are approximate.", "A shell's centre is the mean energy of the middle 80% of its filled states, over all its element's atoms, and its marks are the means around their 10% and 90% points. Its count includes its share of the bonds, so a formally empty shell has one too.", "Energies are from the valence-band top, and states are counted down to −12 eV. A shell may have gaps between its marks, so its centre is a mean and needn't be a level. Weight in a distant band can pull a mark far out, and the centre too.", "The shares of the highest filled and the lowest empty state are means over any states that are degenerate with them. Those within 0.3 eV can differ, since a flatter band nearby can outweigh that state.", "The rest of the states lies in shells that aren't named, such as most elements' outer s, or in no orbital, as between the atoms. Most metals' empty p shells aren't projected on, so their neighbours' counts and shares take in part of that weight.", "The remaining notes are on the crystal's structure and ground state.", "r²SCAN binds monovalent Cu in oxides too weakly against divalent Cu and the metal, by about 0.1 eV for each Cu atom in our test against measurement. So it makes Cu₂O unstable against CuO and Cu, though the real one is stable.", "Without a U, the gap in r²SCAN+rVV10 of a compound with moments on an open d shell can be several times too narrow.", "r²SCAN+rVV10 can choose the wrong magnetic order, or give one to a crystal that really has none."], "caution": "Some of these results are doubtful; see the notes after them.", "structure": {"cell": {"a": 31.283, "b": 5.812, "c": 7.645, "beta": 98.97}, "sites": [["Cu", "4a", 0, 0, 0], ["H", "8f", 0.0255, 0.2619, 0.2716], ["H", "8f", 0.0556, 0.3775, 0.5101], ["H", "8f", 0.1122, 0.0549, 0.1931], ["H", "8f", 0.1429, 0.4099, 0.4583], ["H", "8f", 0.189, 0.1084, 0.1661], ["H", "8f", 0.22, 0.5339, 0.9351], ["H", "8f", 0.2433, 0.1861, 0.7873], ["C", "8f", 0.1226, 0.27, 0.8288], ["C", "8f", 0.1359, 0.0727, 0.7476], ["C", "8f", 0.1531, 0.4361, 0.8962], ["C", "8f", 0.1792, 0.0433, 0.7322], ["C", "8f", 0.1965, 0.4048, 0.8816], ["C", "8f", 0.2095, 0.2094, 0.799], ["P", "8f", 0.0661, 0.3122, 0.8374], ["O", "4e", 0, 0.1578, 0.25], ["O", "8f", 0.0405, 0.2779, 0.6534], ["O", "8f", 0.0523, 0.1595, 0.9796], ["O", "8f", 0.0634, 0.4261, 0.3856]], "relaxed_in": "r²SCAN+rVV10", "starting_structure": "a measured one from the Crystallography Open Database"}, "values": {"filled_shells": {"Cu 3d": {"electrons_per_atom": 9.2, "centre_eV": -2.0, "lower_mark_eV": -4.7, "upper_mark_eV": -0.5}, "H 1s": {"electrons_per_atom": 0.6, "centre_eV": -6.21, "lower_mark_eV": -10.0, "upper_mark_eV": -3.0}, "C 2p": {"electrons_per_atom": 2.9, "centre_eV": -4.51, "lower_mark_eV": -9.4, "upper_mark_eV": -1.1}, "P 3p": {"electrons_per_atom": 1.3, "centre_eV": -6.2, "lower_mark_eV": -9.6, "upper_mark_eV": -3.1}, "O 2p": {"electrons_per_atom": 5.0, "centre_eV": -4.18, "lower_mark_eV": -8.3, "upper_mark_eV": -1.6}}, "shares_within_0.3_eV_of_the_valence_band_top_percent": {"Cu 3d": 70, "O 2p": 24, "C 2p": 2, "P 3p": 1, "the rest": 4}, "shares_within_0.3_eV_of_the_conduction_band_bottom_percent": {"Cu 3d": 69, "O 2p": 21, "C 2p": 3, "P 3p": 1, "the rest": 7}, "shares_of_the_highest_filled_state_percent": {"Cu 3d": 68, "O 2p": 25, "C 2p": 2, "P 3p": 1, "the rest": 4}, "shares_of_the_lowest_empty_state_percent": {"Cu 3d": 70, "O 2p": 19, "C 2p": 3, "P 3p": 1, "the rest": 7}}, "ground_state": {"method": "r²SCAN+rVV10", "program": "our DFT code", "energy_above_hull_meV_per_atom": 132, "magnetic_order": "antiferromagnetic"}, "notes_on_the_results": {"notes": ["What a shell has below the lowest energy that is counted, as in the 2s bands of N, O and F, is left out, so its count can be short. That limit may run through a band here, so the marks and centres of H 1s may depend on it.", "The remaining notes are on the crystal's structure and ground state.", "Its volume ends 6% smaller than in the measured structure from which it began. The calculation leaves out thermal and zero-point expansion."]}, "run_times": {"this_property": ["Our DFT code, r²SCAN+rVV10 single point with density of states (72 atoms, 100 k-points, 800-point k-mesh for the density of states, spin-polarised): 18 min on 16 vCPUs (AMD EPYC)."]}}